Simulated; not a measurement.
{"formula": "VPd2Pt3", "space_group": "P2_1/m", "property": "magnetic ground state among collinear orders", "method": {"name": "r²SCAN", "program": "dft", "known_error": "On metals of V to Ni other than oxides and halides in our tests, it told rightly whether a magnet has a net moment or is an antiferromagnet in 82 of 96, made strong magnets' net moments 14% too large on average, and gave moments to 13 of 22 that have no magnetic order. Its competing phases and elements may have used any of our builds. Put on one zero, their energies agreed within 0.13 meV per atom in nine of ten, but about one magnetic run in fifty ended in another state."}, "notes": ["The moments are spins alone, and a site's is that within a sphere whose radius is about 0.4 of its atom's shortest bond.", "A label such as Pd1 counts that element's sites, in the structure's order.", "The values with spin–orbit coupling rest on a further run, with no atom moved and the spins started along c. All the others leave it out.", "Plain r²SCAN's moments in the antiferromagnetic metals that we tested were about right where the measured ones are large, but 1 to 2 μB too high where those are about 2 μB or less. Plain r²SCAN also gives moments, small or large, to many metals that have no magnetic order."], "caution": "Some of these results are doubtful; see the notes after them.", "values": {"magnetic_order": "antiferromagnetic", "kind_of_order_is_decided_in_this_method": true, "net_moment_μB_per_formula_unit": 0.0, "site_moments_μB": {"V": [1.31, -1.31], "Pd1": [0.04, -0.04], "Pd2": [0.05, -0.05]}, "with_spin_orbit": {"sizes_of_spin_moments_μB": {"V": 1.32}}, "without_it_on_the_same_k_points": {"sizes_of_spin_moments_μB": {"V": 1.33}}, "list_of_orders": [{"order": "the ground state's order (spins opposed in all of the V–V pairs at 3.87 Å, half at 4.71 Å, half at 4.83 Å and none at 5.53 Å)", "energy_meV_per_magnetic_atom": -19.4}, {"order": "parallel spins", "energy_meV_per_magnetic_atom": 0}, {"order": "spins opposed in none of the V–V pairs at 3.87 Å, all at 4.71 Å, none at 4.83 Å and none at 5.53 Å", "energy_meV_per_magnetic_atom": 7.7}, {"order": "spins opposed in none of the V–V pairs at 3.87 Å, all at 4.71 Å, all at 4.83 Å and none at 5.53 Å", "energy_meV_per_magnetic_atom": 9.5}]}, "structure": {"cell": {"a": 5.533, "b": 3.877, "c": 8.257, "beta": 90.35}, "sites": [["V", "2e", 0.1267, 0.25, 0.2545], ["Pd", "2e", 0.1217, 0.25, 0.9191], ["Pd", "2e", 0.6282, 0.25, 0.587], ["Pt", "2e", 0.119, 0.25, 0.5852], ["Pt", "2e", 0.6327, 0.25, 0.2482], ["Pt", "2e", 0.6322, 0.25, 0.9089]], "relaxed_in": "r²SCAN", "starting_structure": "a calculated one from the Alexandria database"}, "ground_state": {"method": "r²SCAN", "program": "dft", "energy_above_hull_meV_per_atom": 14}, "notes_on_the_results": {"notes": ["By their coarse meshes of k-points, the list's energies can be several meV off.", "Spins are opposed in all of the V–V pairs at 3.88 Å and in half at 4.71 Å. The spins form (010) layers 1.9 Å apart, two up and two down.", "This is the lowest state found from 11 collinear starts. The list's distances and energies, per V, are from rougher runs with fewer k-points, on the structure relaxed from parallel spins. With the two compared states relaxed and with the full k-points, this state lies 21 meV per V below parallel spins. The list leaves out further states, from +11.3 up."]}}